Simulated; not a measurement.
{"step": "Ge• + H₂O → Ge–OH + H", "site": "a dangling bond on Ge, backed by two Si and one Ge", "place": "0.5 Å into the Si₀.₅Ge₀.₅ from interface 2, relaxed Si₀.₅Ge₀.₅(001) under SiO₂", "stack": "SiO₂ on relaxed Si₀.₅Ge₀.₅(001)", "series": ["a molecule that passivates one dangling bond and frees an H atom (at H109, a dangling bond on Ge, backed by two Si and one Ge) in a stack of SiO₂ on relaxed Si₀.₅Ge₀.₅(001), by the molecule", "the step X• + H₂O → X–OH + H (X is the site's own atom), at the dangling bonds in a stack of SiO₂ on relaxed Si₀.₅Ge₀.₅(001)", "X• + H₂O → X–OH + H (X is the site's own atom), at the dangling bond that H109 leaves in a stack of SiO₂ on relaxed Si₀.₇₅Ge₀.₂₅(001), and in stacks of the same bonding, by the channel's share of Ge"], "model": "The clean cell has 212 atoms and is 11.1 × 11.1 Å in the plane. It repeats 18 Å of Si₀.₅Ge₀.₅ and 12 Å of amorphous SiO₂, with no vacuum. In the plane the Si₀.₅Ge₀.₅ has r²SCAN's lattice constant (a = 5.550 Å). The alloy is ordered, but its atoms that bond to the film's anions are all Si, and those that bear H are Ge. Its band edges are those of a 16-atom cell, which in r²SCAN lay within 0.06 eV (about 10% of the gap) of the mean of six random 64-atom ones. The film is one small, fully bonded network of about 2.2 g/cm³, which stands in for the glass. The channel's atoms with one, two and three bonds to O number 5, 2 and 1 at interface 1, and 4, 3 and 2 at interface 2. The cell is one of 48 networks that were annealed by switching bonds under a model of springs, with four H atoms on chosen sorts of site. The learned potential PET-MAD relaxed the lowest, and r²SCAN chose among eight for a low energy, a clean gap, a small field in the channel and a usual density. The cell was aged until 47 anneals and pushes with PET-MAD proposed nothing that r²SCAN put 0.01 eV lower. r²SCAN then relaxed its atoms and its period. A real interface has many local structures, and this is only one.", "method": "Plane-wave PAW DFT in our DFT code, with waves that fade out about a cutoff of 510 eV and end at 561, the one k-point (¼, ¼, ¼) and 0.01 eV of Gaussian smearing. A model of springs sketched routes for this step, with its possible partners and the sides from which they meet. A learned potential followed those, and proposed 4 routes. The meta-GGA r²SCAN took a single point at each one's top, and relaxed the ends of each, with all atoms free in a fixed lattice. It ran a climbing-image nudged elastic band of five inner images on 3 of them, and the one with about the lowest top is given, with a preference for the named bonds and for low ends. The screened hybrid HSE06 then relaxed that route's ends and band again. The values in the double range-separated hybrid HISS and the long-range corrected hybrid LC-ωPBE are single points on HSE06's structures. The values in r²SCAN+rVV10 and the GGA RPBE are single points on r²SCAN's structures. The periodic images of each stage's fitted dipole are removed by this study's own model of layered dielectrics. Every functional's start, top and end were solved with a search for lower electronic states. This is one step at one site of one model, and another mechanism can be lower. The energies have no vibrations, tunnelling or temperature.", "known_errors": "Against 10 measured activation energies of H₂'s reaction with dangling bonds and of the H's loss, with zero-point terms, HSE06 was 0.35 eV off on average (16% of their size). That missed our marks, but beat predicting no change between like cases. The others' mean misses were: HISS 0.36 eV (17%), r²SCAN 0.39 eV (18%). At the Si and Ge of a channel, its barriers counted from H₂ in the gas were on average 0.33 eV too low (21%), and its energies to free an H atom 0.48 eV too high (18%). Some of the measured barriers count from H₂ dissolved in the oxide, which could move that first error by 0.1 eV (6%) either way. Those are all in Si, SiGe, SiC or SiO₂, and no other material's, passivant's or step's energy was checked. In 162 cases drawn at random, a wider search from another seed found a top over 0.1 eV lower in r²SCAN for 11, by up to 1.05 eV (65% of its barrier). In 124 cases, VASP's r²SCAN barrier on the same structures differed by 0.01 eV on average (0.9%). A site alone was relaxed once from the clean stack's structure, with no search for lower forms. ", "notes": ["In HSE06 and r²SCAN the H that is given off ends bonded to Si15, and not as a free atom."], "conventions": "The reaction energy is the end's less the start's. Each is this route's own local minimum, with the reactants or the products side by side, and their lowest form can lie well under it. Atoms keep their numbers in the clean stack, but for added ones and the site's own H, which follow those, and z runs across the layers. Each near atom is given in one periodic image, so a bond may cross the cell's edge. An IAO charge is an atom's charge in our DFT code's intrinsic atomic orbitals.", "bonds_in_HSE06": {"broken": ["Si15–Ge20", "O213–H215"], "formed": ["Ge3–O213", "Si15–H215"]}, "barrier_eV": {"HSE06": 1.28, "HISS": 1.41, "LC-ωPBE": 1.32, "r²SCAN": 1.18, "r²SCAN+rVV10": 1.18, "RPBE": 1.1}, "reverse_barrier_eV": {"HSE06": 0.89, "HISS": 1.08, "LC-ωPBE": 1.16, "r²SCAN": 0.86, "r²SCAN+rVV10": 0.85, "RPBE": 0.71}, "reaction_energy_eV": {"HSE06": 0.38, "HISS": 0.33, "LC-ωPBE": 0.16, "r²SCAN": 0.32, "r²SCAN+rVV10": 0.33, "RPBE": 0.39}, "eV over the neutral dangling bond alone and H₂O in the gas": {"start": {"HSE06": 0.0, "HISS": -0.03, "LC-ωPBE": 0.04, "r²SCAN": -0.2, "r²SCAN+rVV10": -0.4, "RPBE": 0.38}, "top": {"HSE06": 1.27, "HISS": 1.39, "LC-ωPBE": 1.36, "r²SCAN": 0.98, "r²SCAN+rVV10": 0.78, "RPBE": 1.48}, "end": {"HSE06": 0.38, "HISS": 0.3, "LC-ωPBE": 0.2, "r²SCAN": 0.12, "r²SCAN+rVV10": -0.07, "RPBE": 0.77}}, "agreement_of_the_functionals": {"spread_of_the_barrier": "0.31 eV, or 24% of HSE06's barrier", "all_give_the_reaction_energy_one_sign": true}, "paths": {"HSE06": {"distance_along_it_angstrom": [0.0, 1.23, 2.33, 3.34, 4.13, 4.82, 5.67], "uncorrected_energy_eV": [0.0, 0.34, 0.76, 1.28, 0.58, 0.44, 0.38], "lengths_angstrom": {"Ge3–O213": [2.41, 2.22, 2.01, 1.88, 1.79, 1.8, 1.79], "Si15–Ge20": [2.48, 2.48, 2.49, 2.61, 2.95, 3.03, 3.03], "Si15–H215": [2.82, 2.74, 2.57, 1.79, 1.5, 1.5, 1.5], "O213–H215": [0.97, 0.98, 0.98, 1.34, 2.22, 2.52, 2.53]}}, "r²SCAN": {"distance_along_it_angstrom": [0.0, 0.9, 1.73, 2.51, 3.33, 4.49, 5.57], "uncorrected_energy_eV": [0.0, 0.17, 0.54, 0.81, 1.18, 0.41, 0.32], "lengths_angstrom": {"Ge3–O213": [2.44, 2.31, 2.12, 2.04, 1.9, 1.81, 1.8], "Si15–Ge20": [2.48, 2.49, 2.48, 2.49, 2.6, 3.01, 3.02], "Si15–H215": [2.82, 2.76, 2.68, 2.51, 1.81, 1.5, 1.5], "O213–H215": [0.97, 0.98, 0.98, 0.98, 1.32, 2.46, 2.52]}}}, "hydrogen's_vibrations_in_r²SCAN": {"moving_atoms_with_all_others_held": ["H215"], "harmonic_modes_per_cm": {"start": [650, 1153, 3489], "top": ["1061i", 849, 1148], "end": [588, 801, 2016]}, "zero_point_energy_to_add_eV": {"barrier": {"H": -0.204, "D": -0.145}, "reverse_barrier": {"H": -0.087, "D": -0.062}, "reaction_energy": {"H": -0.117, "D": -0.083}}}, "rates": {"about": "Estimates as (kT/h) exp(−barrier/kT), with any zero-point term above, and with no entropy or tunnelling. They are for atoms that already lie as at that end, so the supply of a reactant isn't in them. A barrier under 0.15 eV has none, nor has a path with no top between its ends, or an end that is held or that lies over a dip. The isotope ratio is from the harmonic partition functions of the modes above. An error of 0.1 eV is a factor of 18 at 125 °C, and of 6 at 400 °C.", "forward at 125 °C": {"log10_per_second": {"HSE06": -0.7, "HISS": -2.3, "LC-ωPBE": -1.2, "r²SCAN": 0.6, "r²SCAN+rVV10": 0.6, "RPBE": 1.6}, "spread_in_decades": 3.9, "rate_over_that_with_D_for_every_moving_H": 5.9}, "forward at 400 °C": {"log10_per_second": {"HSE06": 5.1, "HISS": 4.1, "LC-ωPBE": 4.8, "r²SCAN": 5.8, "r²SCAN+rVV10": 5.8, "RPBE": 6.4}, "spread_in_decades": 2.3, "rate_over_that_with_D_for_every_moving_H": 2.9}, "reverse at 125 °C": {"log10_per_second": {"HSE06": 2.8, "HISS": 0.3, "LC-ωPBE": -0.7, "r²SCAN": 3.1, "r²SCAN+rVV10": 3.3, "RPBE": 5.0}, "spread_in_decades": 5.7, "rate_over_that_with_D_for_every_moving_H": 2.3}, "reverse at 400 °C": {"log10_per_second": {"HSE06": 7.1, "HISS": 5.7, "LC-ωPBE": 5.1, "r²SCAN": 7.4, "r²SCAN+rVV10": 7.4, "RPBE": 8.5}, "spread_in_decades": 3.4, "rate_over_that_with_D_for_every_moving_H": 1.8}}, "electrons_in_HSE06": {"gap of Si₀.₅Ge₀.₅, eV": 0.93, "start": {"iao_charges": {"O213": -0.73, "H214": 0.39, "H215": 0.38, "Ge3": 0.01}, "hirshfeld_spins": {"Ge3": 0.46, "Ge11": 0.09}, "localised orbitals over the valence edge of Si₀.₅Ge₀.₅": [{"eV": -0.23, "spin": "up", "filling": 1.0, "largest_shares": {"Ge3": 0.34, "Ge11": 0.1, "Ge24": 0.06, "O213": 0.06}}, {"eV": 1.03, "spin": "down", "filling": 0.0, "largest_shares": {"Ge3": 0.23, "Ge11": 0.07, "Si12": 0.06, "Ge24": 0.04}}]}, "top": {"iao_charges": {"O213": -0.68, "H214": 0.41, "H215": 0.15, "Ge3": 0.3}, "hirshfeld_spins": {"Si15": 0.18, "Ge20": 0.16, "H215": 0.12, "O213": 0.11}, "localised orbitals over the valence edge of Si₀.₅Ge₀.₅": [{"eV": -0.18, "spin": "up", "filling": 1.0, "largest_shares": {"Ge20": 0.15, "H215": 0.13, "Ge31": 0.1, "Si15": 0.08}}, {"eV": 0.88, "spin": "down", "filling": 0.0, "largest_shares": {"H215": 0.15, "Ge20": 0.13, "Si15": 0.1, "Ge31": 0.09}}]}, "end": {"iao_charges": {"O213": -0.79, "H214": 0.38, "H215": -0.12, "Ge3": 0.39}, "hirshfeld_spins": {"Ge20": 0.38, "Si15": 0.1, "Ge31": 0.08}, "localised orbitals over the valence edge of Si₀.₅Ge₀.₅": [{"eV": 0.7, "spin": "down", "filling": 0.0, "largest_shares": {"Ge20": 0.29, "H215": 0.09, "Ge31": 0.07, "Si15": 0.06}}]}}, "ends_in_HSE06": {"start": [{"atom": "O213", "bonds_angstrom": {"H215": 0.968, "H214": 0.97}, "bond_angles_degrees": [106.5]}, {"atom": "H214", "bonds_angstrom": {"O213": 0.97}}, {"atom": "H215", "bonds_angstrom": {"O213": 0.968}}, {"atom": "Ge3", "bonds_angstrom": {"Si108": 2.357, "Si12": 2.409, "Ge11": 2.488}, "bond_angles_degrees": [96.0, 107.3, 113.2]}], "end": [{"atom": "O213", "bonds_angstrom": {"H214": 0.961, "Ge3": 1.789}, "bond_angles_degrees": [109.3]}, {"atom": "H214", "bonds_angstrom": {"O213": 0.961}}, {"atom": "H215", "bonds_angstrom": {"Si15": 1.5}}, {"atom": "Ge3", "bonds_angstrom": {"O213": 1.789, "Si108": 2.339, "Si12": 2.41, "Ge11": 2.49}, "bond_angles_degrees": [97.7, 103.3, 107.7, 114.5, 115.5, 118.4]}]}, "near_atoms_in_HSE06_angstrom": {"start": {"H215": [0.28, -0.18, -1.59], "O213": [-0.45, -0.6, -2.07], "Si15": [1.86, 0.05, 0.73], "H214": [-0.05, -1.29, -2.62], "O111": [1.37, 0.91, -0.61], "Ge20": [0.23, -1.07, 2.22], "Ge3": [-2.26, -0.88, -0.5], "O110": [-0.45, 2.69, -0.55], "Si12": [-1.15, -2.51, 0.87], "Si4": [1.01, 2.39, -1.22], "Si7": [2.63, -1.96, -0.23], "Si10": [-1.29, 3.16, 0.81], "Si2": [0.71, -3.46, -0.29], "Si19": [-2.48, 1.64, 2.29], "Si28": [-1.14, 0.28, 3.68], "Si23": [2.98, 1.5, 2.3], "O191": [0.95, 2.24, -2.86], "Ge11": [-3.91, 0.3, 0.94], "O168": [0.39, -3.87, -1.87], "O194": [0.9, -2.22, -3.79], "O177": [-1.16, 1.48, -4.17], "O200": [-3.44, 1.3, -2.82], "Si118": [0.43, 1.65, -4.3], "Si108": [-3.85, -1.82, -1.97], "O210": [1.17, 0.23, -4.65], "Si138": [1.13, -3.77, -3.3], "Si122": [-2.65, 2.05, -4.02], "Si125": [1.13, -1.31, -5.13], "O163": [-4.64, -2.72, -0.88]}, "top, those over 0.1 Å from the start": {"H215": [0.0, 0.0, 0.0], "O213": [-0.96, -0.03, -0.93], "Si15": [1.71, 0.14, 0.5], "H214": [-0.55, -0.36, -1.73], "O111": [1.85, 1.09, -0.89], "Ge3": [-2.4, -1.11, -0.37], "O110": [-0.24, 2.68, -0.52], "Si12": [-1.14, -2.63, 0.98], "Si4": [1.17, 2.49, -1.33], "Si10": [-1.19, 3.15, 0.76], "Si23": [2.89, 1.44, 2.22], "O191": [0.97, 2.4, -2.97], "O194": [0.87, -2.15, -3.73]}, "end, those over 0.1 Å from the start": {"H215": [0.38, 0.39, 0.84], "O213": [-0.99, -0.08, -1.24], "Si15": [1.82, 0.26, 0.46], "H214": [-1.32, 0.37, -2.02], "O111": [1.93, 1.13, -0.94], "Ge20": [0.17, -1.29, 2.46], "Ge3": [-2.32, -1.03, -0.5], "O110": [-0.23, 2.66, -0.54], "Si4": [1.18, 2.5, -1.36], "Si7": [2.55, -1.89, -0.22], "Si10": [-1.17, 3.14, 0.75], "O191": [0.98, 2.42, -2.99], "Si138": [1.06, -3.71, -3.26]}}, "other_routes_in_r²SCAN": ["Its top lies 0.13 eV over the given one's.", "Its top lies 0.15 eV over the given one's."], "run_times": ["r²SCAN relaxation in our DFT code (212 atoms): 49 s on 16 vCPUs (AMD EPYC).", "r²SCAN single point with a search for lower states in our DFT code, 5 runs (211 to 214 atoms): 142 to 613 s each on 16 vCPUs (AMD EPYC, Intel Xeon).", "sketches of the reaction's routes from a model of springs: 6 s on 2 vCPUs (AMD EPYC).", "searches for saddles and their ends with a learned potential, and not DFT (214 atoms): 114 s on one shared H100.", "r²SCAN single point in our DFT code, 4 runs (214 atoms): 100 to 130 s each on 16 vCPUs (AMD EPYC, Intel Xeon).", "r²SCAN relaxation of a reaction's end in our DFT code, 9 runs (211 to 214 atoms): 210 to 868 s each on 16 vCPUs (AMD EPYC, Intel Xeon).", "r²SCAN elastic band in our DFT code, 3 runs (214 atoms): 1,862 to 2,272 s each on 32 vCPUs (AMD EPYC 9755).", "HSE06 relaxation in our DFT code (212 atoms): 384 s on 16 vCPUs (AMD EPYC).", "HSE06 single point with a search for lower states in our DFT code, 4 runs (212 to 214 atoms): 36 to 82 s each on one H100.", "HSE06 relaxation of a reaction's end in our DFT code, 2 runs (214 atoms): 1,077 to 1,425 s each on 16 vCPUs (Intel Xeon, Intel Xeon Platinum 8488C).", "HSE06 elastic band in our DFT code (214 atoms): 262 s on one H100.", "HSE06 relaxation of a reaction's end in our DFT code (211 atoms): 24 s on one H200.", "HSE06 single point with a search for lower states in our DFT code (211 atoms): 31 s on one H200.", "HISS single point with a search for lower states in our DFT code, 3 runs (214 atoms): 47 to 96 s each on one H100.", "HISS single point with a search for lower states in our DFT code, 2 runs (211 to 212 atoms): 46 to 56 s each on one H200.", "RPBE single point with a search for lower states in our DFT code, 5 runs (211 to 214 atoms): 116 to 639 s each on 16 vCPUs (AMD EPYC, AMD EPYC 9755, Intel Xeon, Intel Xeon 6975P-C).", "r²SCAN+rVV10 single point with a search for lower states in our DFT code, 5 runs (211 to 214 atoms): 106 to 574 s each on 16 vCPUs (AMD EPYC, Intel Xeon).", "LC-ωPBE single point with a search for lower states in our DFT code, 3 runs (214 atoms): 74 to 96 s each on one H100.", "LC-ωPBE single point with a search for lower states in our DFT code, 2 runs (211 to 212 atoms): 68 to 72 s each on one H200.", "r²SCAN displacements of hydrogen in our DFT code, 3 runs (214 atoms): 324 to 958 s each on 16 vCPUs (AMD EPYC, Intel Xeon, Intel Xeon 6975P-C)."]}